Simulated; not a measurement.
{"formula": "Mg14MnFeO16", "space_group": "P4/mmm", "property": "band gap", "method": {"name": "HSE06, without phonons or spin–orbit coupling", "program": "dft", "known_error": "In our tests on 44 magnetic insulators of 3d metals, HSE06 missed the measured gap, mostly an edge of absorption, by 0.7 eV on average, and was usually too wide."}, "notes": ["Excitations within a partly filled d shell can absorb light far below this gap.", "The remaining notes are on the crystal's structure and ground state.", "r²SCAN+U can choose the wrong magnetic order, or give one to a crystal that really has none."], "caution": "The crystal's structure or ground state is in some doubt; see the notes after the results.", "values": {"band_gap_eV": 3.71, "gap_type": null, "least_direct_gap_eV": null, "sizes_of_the_largest_moments_within_atomic_spheres_μB": {"Mn": 4.15, "Fe": 3.44}}, "structure": {"cell": {"a": 8.483, "c": 4.219}, "sites": [["Mg", "2e", 0, 0.5, 0.5], ["Mg", "4k", 0.2512, 0.2512, 0.5], ["Mg", "4l", 0.2519, 0, 0], ["Mg", "4n", 0.2475, 0.5, 0], ["Mn", "1b", 0, 0, 0.5], ["Fe", "1d", 0.5, 0.5, 0.5], ["O", "1a", 0, 0, 0], ["O", "1c", 0.5, 0.5, 0], ["O", "2f", 0, 0.5, 0], ["O", "4j", 0.2503, 0.2503, 0], ["O", "4m", 0.2568, 0, 0.5], ["O", "4o", 0.2448, 0.5, 0.5]], "relaxed_in": "r²SCAN+U (U = 1.7 eV on Mn and 2.5 eV on Fe)", "starting_structure": "a calculated one from the Materials Project"}, "ground_state": {"method": "r²SCAN+U", "program": "dft", "energy_above_hull_meV_per_atom": 13, "band_gap_eV": 3.18, "magnetic_order": "antiferromagnetic"}, "notes_on_the_results": {"notes": ["Whether the gap is direct is left open, since the calculated cell, of 64 atoms, is nearly 32 copies of a smaller one, whose bands it folds together.", "The remaining notes are on the crystal's structure and ground state.", "The lowest calculated mixture of competing phases rests on the fitted energy of Fe, with which that metal's compounds are usually off by 0.1 eV for each of its atoms, and seldom by over 0.3. Alloys and other metal-rich compounds of Fe are left out in r²SCAN+U, and one of them might lower the mixture."]}, "run_times": {"this_property": ["HSE06 single point with band energies (64 atoms, 8 k-points, bands at 3 k-points, spin-polarised): 46 s on 32 vCPUs (AMD EPYC)."]}}